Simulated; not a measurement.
{"formula": "GeSi2Se6", "space_group": "C2/c", "property": "Bader charges", "method": {"name": "r²SCAN+rVV10, with Bader's analysis of the density", "program": "our DFT code", "known_error": "In our tests on over 100 crystals, our DFT code's and VASP's mean charges of an element differed by 0.01 e in the median, and by about 0.3 e at most, in perchlorates, where our DFT code's match a calculation with all the electrons."}, "notes": ["Sites are numbered by element in the order of the structure's list, and are given only where an element's atoms differ by 0.05 e or more.", "A Bader charge is not an oxidation state: in a salt it's usually smaller, and in an alloy it also counts how the atoms share the space.", "Our own script averages the atoms' charges, and gives any maximum of the density on a bond between two like atoms of a non-metal or metalloid to those atoms.", "The remaining notes are on the crystal's structure and ground state.", "The gap in r²SCAN+rVV10 is typically 20 to 30% too narrow, by our tests."], "structure": {"cell": {"a": 13.067, "b": 13.271, "c": 6.034, "beta": 116.63}, "sites": [["Ge", "4e", 0, 0.2022, 0.25], ["Si", "8f", 0.2113, 0.4179, 0.3449], ["Se", "8f", 0.1038, 0.0911, 0.5918], ["Se", "8f", 0.1214, 0.2808, 0.1062], ["Se", "8f", 0.1524, 0.4294, 0.646]], "relaxed_in": "r²SCAN+rVV10", "starting_structure": "a calculated one from the Alexandria database"}, "values": {"mean_charges_e": {"Ge": 1.01, "Si": 2.18, "Se": -0.89}, "charges_of_unlike_sites_e": {"Se1": -0.82, "Se2": -0.78, "Se3": -1.09}, "mean_basin_volumes_Å3": {"Ge": 15.9, "Si": 8.7, "Se": 33.4}}, "ground_state": {"method": "r²SCAN+rVV10", "program": "our DFT code", "energy_above_hull_meV_per_atom": 54, "magnetic_order": "none"}, "run_times": {"this_property": ["Our DFT code, r²SCAN+rVV10 single point with Bader charges (18 atoms, 90 k-points): 22 s on 16 vCPUs (AMD EPYC)."]}}